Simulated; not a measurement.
{"formula": "Ca2CuAu3Ga4", "space_group": "P-4m2", "property": "optical response and colour of a metal", "method": {"name": "r²SCAN", "program": "dft", "known_error": "In our tests on 21 metals, its reflectance near 633 nm missed the measured one by 4 percentage points in the median, but by 19 to 28 in copper, TiN and AuAl₂, and in an earlier test by 38 in VN."}, "notes": ["The spectrum is that of independent particles, without local fields or spin–orbit coupling. The free electrons' damping isn't calculated, but taken as 0.1 eV. The transitions between bands are smeared by 0.1 eV, and their lifetimes, which would smooth peaks and dips, are left out.", "A reflectance is a flat surface's at normal incidence, and the colour is that of its mirror reflection in daylight. They and ε are means over polarisations. The film is free-standing and has that mean ε, and the sunlight is AM1.5G. The sphere is far smaller than the wavelength, and a value for a range is a mean over photon energy. The dip is the lowest clear local minimum from 390 to 750 nm, and its place is only rough.", "r²SCAN puts the filled d bands of Au too high, so any transitions from them begin too low, in a true metal by some tenths of an eV.", "The lowest plasmon is taken as the first energy at which ε₁ rises through zero with an ε₂ under 2, or under 5 if that zero is sharp. The strongest peak of energy loss can lie far higher. Over 8 eV ε₁ often grazes zero, so the plasmon can be many eV wide, and another zero could have counted. Its energy hasn't been tested against measurement."], "structure": {"cell": {"a": 4.267, "c": 10.756}, "sites": [["Ca", "2g", 0, 0.5, 0.2446], ["Cu", "1a", 0, 0, 0], ["Au", "1b", 0.5, 0.5, 0], ["Au", "2g", 0, 0.5, 0.6402], ["Ga", "1c", 0.5, 0.5, 0.5], ["Ga", "1d", 0, 0, 0.5], ["Ga", "2g", 0, 0.5, 0.8752]], "relaxed_in": "r²SCAN", "starting_structure": "a calculated one from the Alexandria database"}, "values": {"unscreened_plasma_energy_of_free_electrons_eV": 5.53, "least_unscreened_plasma_energy_over_polarisations_eV": 3.83, "polarisation_of_plasmon_and_onset": "across c", "lowest_plasmon_eV": 11.83, "interband_onset_eV": null, "reflectance_percent": {"450 nm": 63, "550 nm": 71, "633 nm": 68, "650 nm": 66}, "permittivity_at_633_nm": {"ε1": -12, "ε2": 20}, "dip_in_reflectance": {"wavelength_nm": 700, "reflectance_percent": 62}, "interband_ε2": {"0.5 eV": 122, "0.75 eV": 47, "1 eV": 27, "1.25 eV": 21, "1.5 eV": 15, "2 eV": 18, "3 eV": 5.3, "5 eV": 5.9}, "plasmonic_quality_−ε1/ε2_at_633_nm": 0.64, "colour_CIELAB": {"L*": 87, "a*": -3, "b*": 6, "C*": 6}, "sunlight_absorbed_by_an_opaque_piece_percent": 28, "daylight_through_a_10_nm_film_percent": 29, "width_of_hyperbolic_range_eV": 0.0, "absorption_of_a_small_sphere_in_water_um2_per_um3": {"400 to 700 nm": 26, "700 to 1350 nm": 4.7}, "mean_interband_ε2_from_800_to_2500_nm": 39}, "ground_state": {"method": "r²SCAN", "program": "dft", "energy_above_hull_meV_per_atom": 21, "magnetic_order": "none"}, "notes_on_the_results": {"notes": ["The free electrons' plasma energy is 5.53 eV (6.2 across c and 3.8 along c). The plasmon is given for light polarised across c, where the crystal conducts best. With the transitions between bands, the lowest plasmon lies at 11.83 eV, where that polarisation's ε₁ rises through zero and ε₂, with the free electrons' part, is 1.2.", "Up to 8 eV, the mean ε₂ of the transitions between bands has local peaks of 20 at 1.9 eV and 6.9 at 4.1 eV. For light polarised across c, the ε₂ of the transitions between bands is already over 1 at 0.3 eV, the lowest energy that is looked at, so no onset is given. A clear window, in which it stays under 1 just above the plasmon, is looked for only where the plasmon lies under 5 eV.", "At 633 nm, depending on the polarisation, it reflects 67% across c and 70% along c, a contrast of 4 points by the unrounded values.", "Between 0.5 and 5 eV, a small sphere of it in water absorbs with its most prominent peak at 3.06 eV, where its cross-section for each volume is 62 μm² per μm³ and ε is −2.3 + 4.0i for the polarisation that absorbs most. By 5 eV that cross-section has risen further, to 78. The sphere's plasmon needs ε₁ near −3.5 and a small ε₂.", "From 3.31 eV to 4.06 eV, ε₁ is negative for one polarisation and positive for another, and that is the widest of several such stretches. But to count as hyperbolic it has to be larger in size than ε₂ in both, and no such range is 0.05 eV wide. Within that stretch it comes nearest at 3.84 eV, where ε is −1.8 + 5.9i across c and 1.5 + 7.8i along c."]}, "run_times": {"this_property": ["r²SCAN single point with independent-particle optics (10 atoms, 294 k-points, 147-point k-mesh for the optics, 145 bands, k·p interpolation between the k-points): 1.7 min on 4 vCPUs (AMD EPYC)."]}}